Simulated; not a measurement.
{"formula": "HgInSeBr", "space_group": "P3m1", "property": "one free layer's structure and bands, and the energy to peel it off the crystal", "method": {"name": "r²SCAN+rVV10", "program": "dft", "known_error": "In our tests its exfoliation energies lay within the wide scatter of measurements for three crystals and 35% under the one measurement for a fourth, the gaps of 11 monolayers were on average a fifth narrower than tunnelling spectra give on a substrate (which itself narrows them), and the ionisation energies of three dichalcogenides were within 0.15 eV of the usual values on a substrate, so that with the narrow gaps their affinities came out 0.4 to 0.6 eV too large, while wide-gap BN's ionisation energy was 1.5 eV too small."}, "notes": ["A layer's two faces differ, and the crystal's layers all point one way, so the free layer's energy includes that of the field across it, which the crystal lacks.", "The layer is polar, so its ionisation energies and affinities are for its lower face and then its upper one, by the heights in its structure.", "The layer's values leave out spin–orbit coupling, which can narrow a gap by several tenths of an eV, and move its edges, where they have Hg states.", "The shortest contact between the crystal's layers is Se–Br.", "The layer was relaxed with about 14 Å of vacuum between its images, keeping its symmetry, and wasn't tested for distortions or unstable vibrations. Its cell is converged to about 0.3% by its stress, with any steps made between relaxations in fixed cells.", "The space group and the ground state are the bulk crystal's, as are the sizes of the errors in the later notes, though their warnings about the method hold for the layer too.", "The remaining notes are on the crystal's structure and ground state.", "The gap in r²SCAN+rVV10 is typically 20 to 30% too narrow, by our tests."], "caution": "Some of these results are doubtful; see the notes after them.", "values": {"exfoliation_energy_meV_per_Å2": 15.2, "exfoliation_energy_meV_per_atom": 53, "exfoliation_energy_from_a_better_stacking_meV_per_Å2": 15.5, "layer_band_gap_eV": 2.25, "layer_gap_is_direct": false, "layer_least_direct_gap_eV": 2.4, "layer_valence_top_at": "a point 0.4 of the way from Γ to K", "layer_conduction_bottom_at": "Γ", "layer_ionisation_energy_eV": [7.2, 6.47], "layer_electron_affinity_eV": [4.94, 4.21], "layer_step_in_vacuum_level_eV": 0.73, "layer_magnetic_order": "none", "layer_thickness_between_outermost_nuclei_Å": 5.55, "layer_strain_when_freed_percent": -0.4, "layer_spacing_in_the_crystal_Å": 8.6, "shortest_contact_between_layers_Å": 3.83}, "structure": {"free_layer": {"layer_group_in_its_standard_setting": "p3m1", "cell": {"a": 3.996, "b": 3.996, "gamma": 120.0}, "columns": ["element", "x", "y", "height_Å"], "atoms": [["Hg", 0.0, 0.0, -1.143], ["In", 0.0, 0.0, 1.504], ["Se", 0.6667, 0.3333, 2.776], ["Br", 0.3333, 0.6667, -2.776]], "relaxed_in": "r²SCAN+rVV10"}, "bulk_crystal": {"cell": {"a": 4.011, "c": 8.602}, "sites": [["Hg", "1a", 0, 0, 0], ["In", "1a", 0, 0, 0.3082], ["Se", "1b", "1/3", "2/3", 0.4532], ["Br", "1c", "2/3", "1/3", 0.8078]], "relaxed_in": "r²SCAN+rVV10", "starting_structure": "a calculated one from the Alexandria database"}}, "ground_state": {"method": "r²SCAN+rVV10", "program": "dft", "energy_above_hull_meV_per_atom": 61, "magnetic_order": "none"}, "notes_on_the_results": {"notes": ["By an estimate from runs of rigid layers, the crystal would gain 0.2 meV/Å² by sliding its layers to another stacking.", "Where the edges lie is less sure than the gap, since other valleys may come close.", "The layer's gap in HSE06 isn't given, since that is set up only for a layer with a gap of its own whose two faces' vacuum levels differ by under 0.5 eV.", "In the DFT code's r²SCAN+rVV10, with no dipole correction, the layer's gap is 2.23 eV with spin–orbit coupling and 2.26 eV without. Without the dipole correction, the field of the layer's images can move both these results, so neither can be set against the 2.25 eV that it has with that correction.", "The gap with spin–orbit coupling isn't given as a value, since its run lacks a dipole correction."]}, "run_times": {"this_property": ["r²SCAN+rVV10 single point, 7 runs (4 atoms): from 5 s to 10 s (both of those: 144 k-points) on 4 vCPUs (Intel Xeon), summing to 53 s.", "r²SCAN+rVV10 relaxation in a fixed cell, 3 runs (4 atoms, 36 k-points, cell with vacuum): from 13 s (5 steps) to 14 s (4 steps) on 4 vCPUs (Intel Xeon), summing to 41 s.", "r²SCAN+rVV10 single point with band energies, 6 runs (4 atoms, 36 k-points, cell with vacuum): from 19 s (bands at 43 k-points) to 33 s (bands at 56 k-points) on 4 vCPUs (Intel Xeon), summing to 2.4 min.", "r²SCAN+rVV10+SOC single point with band energies (4 atoms, 25 k-points, bands at 12 k-points, cell with vacuum): 21 s on 4 vCPUs (Intel Xeon).", "Together these used 17 vCPU-minutes."]}}